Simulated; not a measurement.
{"material": "amorphous Al₇₅Si₂₅ oxide", "family": "silicate glasses and oxynitrides", "design": {"base": "Al", "second": "Si", "second_percent": 25, "third": null, "third_percent": 0, "fourth": null, "fourth_percent": 0, "nitrogen": 0}, "nominal_atomic_percent": {"Al": 28.57, "O": 61.9, "Si": 9.52}, "method": "One cell of this glass, which learned potentials quenched from the melt and DFT then relaxed. One cell's values scatter about the glass's. Springs kept the hot anions from pairing. So fast a quench leaves more disorder than a real glass has, and the composition may really crystallise or unmix. VASP then calculated the cells in r²SCAN+rVV10 at one k-point, without spin. A cell counts as relaxed if no force is over 0.15 eV/Å. A learned potential proposes how the ions follow a strain or a field, and directions in which it slides are pinned. That can leave one cell's modulus a fifth too high. The moduli are Voigt's averages, an upper bound. Neighbours are counted within 1.32 times the cation's usual distance to its three nearest anions, and their means are over the cations. The mean bond length averages each kind of bond's median. The formation energy is from the elements' crystals and molecules, whose runs had their own cutoff and k-meshes, with no correction. The electrons' responses are plain r²SCAN's. The spectrum is of independent electrons on a finer mesh, with the empty bands raised by HSE06's shift. Tauc's line is fitted where α is 30,000 to 200,000 per cm, and no gap is given where it ends well below the cells' lowest transitions. The index is at 633 nm, from ε∞ in a finite field, with that spectrum's dispersion.", "check_against_measurements": {"summary": "Against measurements on dense films and bulk glasses of oxides and oxynitrides, this method's mean error, and its root-mean-square error in a change, were: density 1% low and 5% (45 cases); Young's modulus 18% low and 21% (29 cases); index 1% high and 3% (34 cases); dielectric constant κ 3% low and 37% (76 cases); Tauc gap 13% low and 23% (31 cases, and 1 with no value). Over amorphous materials of all sorts, they were 1% high and 2% for 50 bond lengths, and 1% high and 13% for 53 coordination numbers. No formation energy or thermal conductivity was compared.", "properties": {"density": {"bar": "met", "least_change_taken_as_resolved": "12%"}, "Young's modulus": {"bar": "missed, with an error in a change of 21% (23% among films), against a bar of 11% and 64% for predicting no change", "least_change_taken_as_resolved": "26%"}, "refractive index": {"bar": "missed, with an error in a change of 4.1% among films, against a bar of 3.5% and 19% for predicting no change", "least_change_taken_as_resolved": "7%"}, "dielectric constant κ": {"bar": "missed, with an error in a change of 37% (45% among films), against a bar of 15% and 90% for predicting no change", "least_change_taken_as_resolved": "45%"}, "Tauc gap": {"bar": "missed, with an error in a change of 23%, against a bar of 9% and 39% for predicting no change", "least_change_taken_as_resolved": "26%"}, "mean bond length": {"bar": "missed, with an error in a change of 2.7% among films, against a bar of 2% and 22% for predicting no change", "least_change_taken_as_resolved": "4%"}, "mean coordination number": {"bar": "missed, with an error in a change of 13% (15% among films), against a bar of 10% and 69% for predicting no change", "least_change_taken_as_resolved": "17%"}}}, "atoms_in_the_cell": {"Al": 28, "O": 62, "Si": 10}, "density_g_per_cm3": 2.909, "youngs_modulus_gpa": 119.985, "mean_coordination": 4.421, "mean_bond_length_angstrom": 1.775, "formation_energy_ev_per_atom": -3.106, "static_dielectric_constant": 7.2, "refractive_index": 1.622, "tauc_gap_ev": 5.776, "bulk_modulus_gpa": 76.614, "shear_modulus_gpa": 48.421, "electronic_dielectric_constant": 2.595, "hse06_gap_between_levels_at_gamma_ev": 5.454, "failures": [], "structure_from_the_learned_potential": {"cubic_cell_side_angstrom": 10.524, "positions_angstrom": {"Al": [[2.65, 2.783, 9.816], [5.532, 8.094, 4.811], [4.175, 9.945, 3.197], [7.909, 8.182, 7.064], [9.864, 2.724, 8.92], [1.12, 0.423, 9.079], [3.374, 9.135, 8.552], [9.541, 5.999, 6.158], [4.564, 0.443, 0.333], [0.21, 3.186, 3.075], [9.178, 2.019, 0.891], [4.226, 4.34, 8.183], [6.819, 0.767, 7.513], [6.751, 0.109, 2.85], [7.8, 3.231, 3.616], [0.667, 8.531, 7.2], [4.526, 5.296, 10.445], [8.03, 4.283, 0.922], [4.721, 4.802, 5.573], [9.208, 2.021, 5.927], [2.151, 7.999, 4.761], [7.387, 3.955, 7.003], [1.11, 0.29, 2.099], [7.998, 7.594, 3.791], [8.927, 7.05, 0.394], [6.085, 1.904, 5.202], [3.626, 1.355, 7.165], [8.991, 9.97, 9.241]], "O": [[7.922, 9.145, 2.882], [7.34, 8.187, 5.408], [10.329, 7.002, 9.921], [3.178, 4.856, 6.666], [5.683, 1.006, 9.614], [3.035, 4.465, 10.069], [9.293, 6.489, 4.445], [2.684, 0.158, 8.124], [4.53, 6.158, 8.777], [1.026, 0.478, 3.834], [4.61, 5.224, 3.902], [9.283, 7.096, 2.161], [0.455, 5.024, 6.204], [1.861, 7.144, 6.297], [6.999, 2.468, 8.218], [1.108, 7.351, 3.574], [3.826, 9.346, 10.265], [9.661, 7.684, 6.92], [1.519, 5.725, 8.494], [1.882, 3.09, 3.827], [9.429, 3.584, 10.339], [7.76, 9.827, 7.994], [1.864, 8.188, 8.576], [5.395, 3.907, 9.668], [5.595, 4.35, 7.073], [6.926, 4.593, 2.63], [8.877, 3.278, 2.172], [4.972, 5.95, 1.398], [2.193, 7.395, 0.374], [7.049, 3.477, 5.279], [10.431, 9.547, 2.009], [1.385, 10.101, 0.088], [6.826, 7.369, 8.139], [9.176, 3.07, 7.349], [4.416, 2.921, 5.09], [2.539, 1.348, 5.739], [0.28, 4.935, 2.75], [5.726, 9.815, 4.146], [0.008, 0.973, 6.304], [3.758, 8.455, 4.284], [1.416, 9.391, 5.792], [9.481, 2.829, 4.406], [8.111, 5.492, 6.85], [2.66, 9.582, 2.114], [5.26, 0.964, 6.65], [8.619, 8.907, 0.176], [7.768, 5.835, 0.246], [7.186, 2.729, 0.45], [1.069, 2.202, 9.114], [9.358, 1.088, 9.747], [6.325, 7.058, 3.425], [0.338, 1.856, 1.704], [5.136, 6.7, 6.063], [5.333, 10.341, 1.764], [3.67, 1.067, 3.444], [4.621, 8.591, 7.584], [3.535, 2.703, 8.224], [6.73, 1.736, 3.535], [3.284, 1.589, 0.358], [8.238, 0.586, 1.609], [10.503, 9.784, 8.33], [7.658, 1.124, 5.996]], "Si": [[3.109, 2.244, 4.336], [10.417, 6.396, 3.165], [2.461, 8.989, 0.631], [1.163, 0.441, 5.379], [1.33, 6.93, 9.559], [5.682, 5.647, 2.804], [5.335, 7.121, 7.665], [1.763, 5.614, 6.874], [6.279, 2.541, 9.683], [8.916, 9.632, 1.677]]}}, "structure_relaxed_by_dft": {"cubic_cell_side_angstrom": 10.501, "positions_angstrom": {"Al": [[2.635, 2.782, 9.807], [5.521, 8.09, 4.82], [4.172, 9.92, 3.192], [7.898, 8.15, 7.064], [9.842, 2.727, 8.901], [1.124, 0.419, 9.057], [3.373, 9.109, 8.516], [9.52, 5.974, 6.139], [4.564, 0.425, 0.324], [0.199, 3.18, 3.053], [9.147, 2.013, 0.886], [4.213, 4.333, 8.168], [6.799, 0.763, 7.516], [6.74, 0.112, 2.846], [7.784, 3.232, 3.608], [0.669, 8.506, 7.186], [4.504, 5.303, 10.426], [8.011, 4.278, 0.926], [4.721, 4.785, 5.563], [9.188, 2.022, 5.918], [2.143, 7.99, 4.752], [7.371, 3.953, 6.996], [1.113, 0.29, 2.082], [7.974, 7.583, 3.798], [8.894, 7.039, 0.375], [6.074, 1.892, 5.195], [3.611, 1.359, 7.149], [8.973, 9.949, 9.223]], "O": [[7.904, 9.127, 2.89], [7.325, 8.177, 5.412], [10.302, 6.988, 9.888], [3.176, 4.836, 6.646], [5.681, 0.995, 9.578], [3.018, 4.462, 10.057], [9.264, 6.466, 4.429], [2.676, 0.156, 8.102], [4.504, 6.151, 8.757], [1.032, 0.463, 3.817], [4.596, 5.196, 3.891], [9.256, 7.088, 2.142], [0.453, 4.992, 6.157], [1.854, 7.118, 6.274], [6.99, 2.474, 8.206], [1.1, 7.346, 3.564], [3.823, 9.313, 10.231], [9.645, 7.659, 6.899], [1.499, 5.693, 8.46], [1.871, 3.086, 3.804], [9.394, 3.586, 10.315], [7.744, 9.799, 7.977], [1.872, 8.157, 8.552], [5.38, 3.91, 9.659], [5.586, 4.343, 7.069], [6.918, 4.592, 2.621], [8.864, 3.269, 2.169], [4.963, 5.974, 1.394], [2.193, 7.358, 0.375], [7.033, 3.483, 5.267], [10.414, 9.524, 2.002], [1.388, 10.08, 0.094], [6.813, 7.353, 8.151], [9.161, 3.077, 7.331], [4.411, 2.91, 5.088], [2.528, 1.353, 5.723], [0.278, 4.928, 2.721], [5.718, 9.811, 4.153], [10.497, 0.959, 6.289], [3.755, 8.438, 4.281], [1.429, 9.371, 5.791], [9.463, 2.824, 4.396], [8.093, 5.495, 6.859], [2.667, 9.558, 2.11], [5.245, 0.965, 6.648], [8.592, 8.886, 0.172], [7.73, 5.825, 0.243], [7.168, 2.716, 0.463], [1.064, 2.197, 9.097], [9.327, 1.093, 9.725], [6.306, 7.047, 3.435], [0.337, 1.853, 1.694], [5.136, 6.677, 6.045], [5.33, 10.303, 1.756], [3.673, 1.07, 3.428], [4.625, 8.581, 7.543], [3.521, 2.701, 8.215], [6.724, 1.739, 3.527], [3.286, 1.576, 0.35], [8.218, 0.581, 1.607], [10.485, 9.755, 8.322], [7.638, 1.132, 5.996]], "Si": [[3.101, 2.245, 4.32], [10.389, 6.386, 3.149], [2.459, 8.956, 0.628], [1.158, 0.438, 5.365], [1.33, 6.897, 9.532], [5.666, 5.644, 2.799], [5.329, 7.102, 7.649], [1.756, 5.585, 6.841], [6.263, 2.543, 9.668], [8.897, 9.6, 1.678]]}}, "run_times": ["melt and quench on the learned potential PET-MAD-S 1.6 (with VASP's single points, to correct its pressure), 6 runs (97 to 100 atoms): 5,612 to 6,192 s each on 4 vCPUs (AMD EPYC).", "r²SCAN+rVV10 relaxation in VASP, 6 runs (97 to 100 atoms): 151 to 378 s each on 16 vCPUs (AMD EPYC, Intel Xeon).", "r²SCAN response to a field in VASP, 4 runs (97 to 100 atoms): 363 to 1,011 s each on 16 vCPUs (AMD EPYC, Intel Xeon).", "r²SCAN+rVV10 force constants in VASP, 4 runs (97 to 100 atoms): 309 to 678 s each on 16 vCPUs (AMD EPYC, Intel Xeon).", "r²SCAN+rVV10 elastic constants in VASP, 6 runs (97 to 100 atoms): 539 to 882 s each on 16 vCPUs (AMD EPYC, Intel Xeon).", "HSE06 levels in VASP, 4 runs (97 to 100 atoms): 87 to 207 s each on 16 vCPUs (AMD EPYC).", "r²SCAN optical spectrum in VASP, 4 runs (97 to 100 atoms): 285 to 502 s each on 16 vCPUs (AMD EPYC, Intel Xeon)."]}